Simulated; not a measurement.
{"formula": "PdIn3", "space_group": "Cmcm", "property": "relaxed structure and formation energy", "method": {"name": "r²SCAN", "program": "dft", "known_error": "On alloys and other crystals with few anions or none in our tests, it missed measured formation enthalpies by 0.05 eV per atom and volumes by 1.5% on average. Its competing phases and elements may have used any of our builds. Put on one zero, their energies agreed within 0.13 meV per atom in nine of ten, but about one magnetic run in fifty ended in another state."}, "notes": ["A learned potential took the relaxation's first steps, and DFT finished it. No distortion of lower symmetry was looked for, except any that an order of spins or orbitals brings, so the crystal may be unstable against one.", "The hull is built from a list of measured and predicted phases of these elements, in the same method. Most of those were relaxed by a learned potential and then loosely by DFT, which in a few left the potential's cell as it was.", "In our tests the cohesive energies of 22 transition metals missed by 0.4 eV per atom on average, and a compound carries its elements' errors in proportion.", "The states at the Fermi level are averaged over about 0.1 eV.", "A label such as In1 counts that element's sites, in the structure's order.", "The formation energy is relative to fcc Pd (ferromagnetic in r²SCAN, unlike the real metal; the moments lower that metal by about 10 meV per Pd atom) and tetragonal In."], "caution": "Some of these results are doubtful; see the notes after them.", "values": {"formation_energy_eV_per_atom": -0.335, "energy_above_hull_meV_per_atom": 47, "cohesive_energy_eV_per_atom": 3.16, "band_gap_eV": 0.0, "states_at_fermi_level_per_eV_per_atom": 0.29, "unenhanced_sommerfeld_coefficient_mJ_per_K2_per_mol_of_atoms": 0.69, "density_g_per_cm3": 8.63, "volume_Å3_per_atom": 21.69, "magnetic_order": "none", "dimensions_of_bonding": 3, "is_polar": false, "nearest_neighbours_Å": {"Pd–In": 2.78}, "neighbours": {"Pd": "9 In at 2.78 to 2.95 Å [tricapped trigonal prism]", "In1": "3 Pd (1 at 2.78 and 2 at 2.95 Å) and 10 In (2 at 3.31, 4 at 3.36 and 4 at 3.41 Å)", "In2": "3 Pd (2 at 2.80 and 1 at 2.89 Å) and 9 In at 2.90 to 3.49 Å"}, "lowest_mixture_of_other_formulas": [{"formula": "Pd3In7", "space_group": "Im-3m", "share_of_atoms": 0.833, "formation_energy_eV_per_atom": -0.458, "structure_is_from": "the Materials Project"}, {"formula": "In", "share_of_atoms": 0.167}], "energy_above_that_mixture_meV_per_atom": 47}, "structure": {"cell": {"a": 4.146, "b": 9.753, "c": 8.583}, "sites": [["Pd", "4c", 0, 0.2166, 0.25], ["In", "4c", 0, 0.9316, 0.25], ["In", "8f", 0, 0.3571, 0.5464]], "relaxed_in": "r²SCAN", "before_relaxation": {"source": "a calculated one from the Alexandria database", "space_group": "Cmcm", "cell": {"a": 3.878, "b": 10.208, "c": 9.008}, "sites": [["Pd", "4c", 0, 0.2254, 0.25], ["In", "4c", 0, 0.9385, 0.25], ["In", "8f", 0, 0.361, 0.5448]]}}, "notes_on_the_results": {"notes": ["Learned potentials relaxed some other structures of this formula and put them higher, and DFT didn't calculate them, so one may still be lower.", "No moments survive from a start with parallel spins."]}, "run_times": {"relaxation_and_ground_state": ["The learned potential PET-MAD, first guess at the structure, which DFT may not use (8 atoms): 10 s on 4 vCPUs (AMD EPYC).", "r²SCAN single point, 4 runs (8 atoms): from 13 s (72 k-points, spin-polarised) to 27 s (576 k-points) on 4 vCPUs (Intel Xeon), summing to 74 s.", "r²SCAN relaxation, 2 runs (8 atoms): 15 s (240 k-points, 7 steps) and 23 s (576 k-points, 6 steps) on 16 vCPUs (Intel Xeon).", "r²SCAN single point with band energies (8 atoms, 240 k-points, bands at 242 k-points): 10 s on 16 vCPUs (Intel Xeon).", "Together these used 18 vCPU-minutes."]}}